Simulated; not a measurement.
{"formula": "FeRh4Zn3", "space_group": "Pmmm", "property": "magnetic ground state among collinear orders", "method": {"name": "r²SCAN", "program": "dft", "known_error": "On metals of V to Ni other than oxides and halides in our tests, it told rightly whether a magnet has a net moment or is an antiferromagnet in 82 of 96, made strong magnets' net moments 14% too large on average, and gave moments to 13 of 22 that have no magnetic order. Its competing phases and elements may have used any of our builds. Put on one zero, their energies agreed within 0.13 meV per atom in nine of ten, but about one magnetic run in fifty ended in another state."}, "notes": ["The moments are spins alone, and a site's is that within a sphere whose radius is about 0.4 of its atom's shortest bond.", "A label such as Rh1 counts that element's sites, in the structure's order.", "r²SCAN puts the magnetic metals Cr, Fe and Co too low in energy beside many of their compounds, so one that has been made can seem unstable, most of all where that element is among its competing phases.", "Plain r²SCAN's moments in the antiferromagnetic metals that we tested were about right where the measured ones are large, but 1 to 2 μB too high where those are about 2 μB or less. Plain r²SCAN also gives moments, small or large, to many metals that have no magnetic order."], "caution": "Some of these results are doubtful; see the notes after them.", "values": {"magnetic_order": "antiferromagnetic", "kind_of_order_is_decided_in_this_method": true, "net_moment_μB_per_formula_unit": 0.0, "site_moments_μB": {"Fe": [3.44, -3.44], "Rh1": [0.62, -0.62], "Rh3": [0.47, -0.47]}, "list_of_orders": [{"order": "the ground state's order (spins opposed in none of the Fe–Fe pairs at 3.00 Å, none at 4.22 Å and all at 8.42 Å)", "energy_meV_per_magnetic_atom": -27}, {"order": "parallel spins", "energy_meV_per_magnetic_atom": 0}, {"order": "spins opposed in none of the Fe–Fe pairs at 3.00 Å, all at 4.22 Å and none at 8.42 Å", "energy_meV_per_magnetic_atom": 9.5}, {"order": "spins opposed in half of the Fe–Fe pairs at 3.00 Å, none at 4.22 Å and none at 8.42 Å", "energy_meV_per_magnetic_atom": 15.4}, {"order": "spins opposed in all of the Fe–Fe pairs at 3.00 Å, none at 4.22 Å and none at 8.42 Å", "energy_meV_per_magnetic_atom": 27}]}, "structure": {"cell": {"a": 3, "b": 4.219, "c": 8.419}, "sites": [["Fe", "1a", 0, 0, 0], ["Rh", "1f", 0.5, 0.5, 0], ["Rh", "1h", 0.5, 0.5, 0.5], ["Rh", "2s", 0.5, 0, 0.2453], ["Zn", "1c", 0, 0, 0.5], ["Zn", "2r", 0, 0.5, 0.2507]], "relaxed_in": "r²SCAN", "starting_structure": "a calculated one from the Alexandria database"}, "ground_state": {"method": "r²SCAN", "program": "dft", "energy_above_hull_meV_per_atom": 13}, "notes_on_the_results": {"notes": ["By their coarse meshes of k-points, the list's energies can be several meV off.", "Spins are parallel out to 7.33 Å, and opposed in all of the Fe–Fe pairs at 8.42 Å and in none at 8.44 Å. The spins form alternating (001) layers, 8.4 Å apart.", "This is the lowest state found from 12 collinear starts. The list's distances and energies, per Fe, are from rougher runs with fewer k-points, on the structure relaxed from parallel spins. With the two compared states relaxed and with the full k-points, this state lies 30 meV per Fe below parallel spins. The list leaves out further states, from +16.9 up."]}}